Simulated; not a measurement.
{"formula": "BaMgCoF6", "space_group": "C2/c", "property": "lattice thermal conductivity", "of": {"temperature_K": 300}, "method": {"name": "harmonic phonons by finite displacements in r²SCAN+U", "program": "Our DFT code for the forces and phonopy 4.13 for the interpolation, with our own scripts for the force constants and sums", "known_error": "In our tests of r²SCAN, 11 of 136 crystals with a measured structure had an imaginary mode, and in 7 crystals whose lowest mode was at 20i to 73i cm⁻¹, VASP's lay within 9 cm⁻¹ of it."}, "notes": ["Wavevectors q are in the reciprocal axes of the conventional cell.", "The remaining notes are on the crystal's structure and ground state.", "The crystal's structure is within 0.1 Å of space group P-31c.", "In our tests on five chlorides and bromides, the gap in r²SCAN with a U was up to 1.5 eV too narrow. We have tested no fluoride, whose gap may be several eV too narrow.", "r²SCAN+U can choose the wrong magnetic order, or give one to a crystal that really has none.", "With a U, an order of the d orbitals can distort a crystal far more than it really does."], "caution": "Some of these results are doubtful; see the notes after them.", "structure": {"cell": {"a": 5.33, "b": 9.277, "c": 11.127, "beta": 90.07}, "sites": [["Ba", "4a", 0, 0, 0], ["Mg", "4e", 0, 0.3344, 0.25], ["Co", "4e", 0, 0.667, 0.25], ["F", "8f", 0.1167, 0.4964, 0.3524], ["F", "8f", 0.1815, 0.1906, 0.3508], ["F", "8f", 0.1936, 0.1864, 0.8503]], "relaxed_in": "r²SCAN+U (U = 2.3 eV on Co)", "starting_structure": "a calculated one from the Alexandria database"}, "values": {"conductivity_W_per_m_K": null}, "ground_state": {"method": "r²SCAN+U", "program": "our DFT code", "energy_above_hull_meV_per_atom": 30, "magnetic_order": "ferromagnetic", "kind_of_order_is_decided_in_this_method": false}, "notes_on_the_results": {"notes": ["No conductivity was calculated, since the Boltzmann equation needs every phonon to be real.", "There are imaginary modes at 2 of the 6 wavevectors that were calculated. The lowest calculated mode is 21i cm⁻¹ at q = (1/2, 1/2, 0). It has 43% of its kinetic energy on F, 42% on Ba and 10% on Co. F moves furthest. So the crystal would probably distort at 0 K, unless zero-point motion prevents it. Heat can make such a structure stable, which harmonic phonons can't show.", "Its d or f orbitals are ordered, and how its modes split depends on which of their states the search found.", "The remaining notes are on the crystal's structure and ground state.", "The crystal's relaxation began in space group P-31c with 18 atoms in the primitive cell, and didn't keep that symmetry.", "The magnetic order is undecided, since the lowest states are too close to rank with confidence."]}, "run_times": {"this_property": ["Our DFT code, r²SCAN+U single point, 134 runs (spin-polarised): from 16 s (18 atoms, 64 k-points) to 82 s (36 atoms, 32 k-points) on 16 vCPUs (AMD EPYC), summing to 2.0 h.", "Our DFT code, PBEsol+U single point, 4 runs (18 atoms, spin-polarised): from 13 s (24 k-points, light settings) to 17 s (30 k-points) on 4 vCPUs (AMD EPYC), summing to 60 s.", "Our DFT code, PBEsol+U search for the lowest filling of the orbitals, 2 runs (18 atoms, 12 k-points, spin-polarised, light settings): 12 s to 2.0 min each on 4 vCPUs (AMD EPYC).", "Our DFT code, PBEsol+U relaxation, 2 runs (18 atoms, spin-polarised): 14 s (30 k-points, 6 steps) and 19 s (147 k-points, 2 steps) on 16 vCPUs (AMD EPYC).", "Our DFT code, PBEsol+U single point with band energies, 2 runs (18 atoms, 147 k-points, spin-polarised): 24 s (bands at 42 k-points) and 33 s (bands at 99 k-points) on 16 vCPUs (AMD EPYC).", "Our DFT code, PBEsol+U DFPT permittivity and Born charges with their ground state (18 atoms, 30 k-points, spin-polarised): 3.1 min on 16 vCPUs (AMD EPYC).", "phonopy, phonon spectrum and thermal properties from given force constants (18 atoms): 8 s on 4 vCPUs (AMD EPYC).", "phonopy, phonon density of states from given force constants (18 atoms): 4 s on 4 vCPUs (AMD EPYC).", "Together these used 34 vCPU-hours."]}}